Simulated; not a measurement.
{"formula": "Cs2RbCr2Cl7", "space_group": "I4/mmm", "property": "magnetic ground state among collinear orders", "method": {"name": "r²SCAN+U+rVV10 (U = 1 eV on Cr)", "program": "our DFT code", "known_error": "On oxides and halides with a U in our tests, it told rightly whether a magnet has a net moment or is an antiferromagnet in 158 of 184, missed measured ordered moments by 0.3 μB on average, and gave an order to 10 of 11 that really have none. Its competing phases and elements may have used any of our builds. Put on one zero, their energies agreed within 0.13 meV per atom in nine of ten, but about one magnetic run in fifty ended in another state."}, "notes": ["The moments are spins alone, and a site's is that within a sphere whose radius is about 0.4 of its atom's shortest bond.", "The polarisation is averaged over about 0.1 eV."], "caution": "Some of these results are doubtful; see the notes after them.", "values": {"magnetic_order": "ferromagnetic", "kind_of_order_is_decided_in_this_method": false, "net_moment_μB_per_formula_unit": 8.0, "magnetisation_T": 0.28, "site_moments_μB": {"Cr": 3.55}, "spin_polarisation_at_fermi_level_percent": 100, "whole_band_gap_of_the_insulating_spin_eV": 5.56, "list_of_orders": [{"order": "parallel spins", "energy_meV_per_magnetic_atom": 0}, {"order": "spins opposed in none of the Cr–Cr pairs at 4.93 Å, none at 5.02 Å and all at 9.02 Å", "energy_meV_per_magnetic_atom": 0.0}, {"order": "spins opposed in all of the Cr–Cr pairs at 4.93 Å, none at 5.02 Å and all at 9.02 Å", "energy_meV_per_magnetic_atom": 27}, {"order": "spins opposed in all of the Cr–Cr pairs at 4.93 Å, none at 5.02 Å and none at 9.02 Å", "energy_meV_per_magnetic_atom": 27}, {"order": "spins opposed in all of the Cr–Cr pairs at 4.93 Å, all at 5.02 Å and half at 9.02 Å", "energy_meV_per_magnetic_atom": 129}]}, "structure": {"cell": {"a": 5.015, "c": 26.448}, "sites": [["Cs", "4e", 0, 0, 0.1823], ["Rb", "2a", 0, 0, 0], ["Cr", "4e", 0, 0, 0.4068], ["Cl", "2b", 0, 0, 0.5], ["Cl", "4e", 0, 0, 0.3134], ["Cl", "8g", 0, 0.5, 0.0907]], "relaxed_in": "r²SCAN+U+rVV10 (U = 1 eV on Cr)", "starting_structure": "a calculated one from the Alexandria database"}, "ground_state": {"method": "r²SCAN+U+rVV10", "program": "our DFT code", "energy_above_hull_meV_per_atom": 20}, "repeats": [{"of": "relaxation and ground state", "report": ["VASP relaxed Cs₂RbCr₂Cl₇ again in r²SCAN+U+rVV10, from our DFT code's structure and magnetic order, with VASP's own PAW files. Our DFT code's values are in brackets.", "It has space group I4/mmm, with a = 5.022 Å (5.015 Å), c = 26.426 Å (26.448 Å), and no atom shifted by more than 0.003 Å within the cell.", "Formation energy: −1.838 eV per atom (−1.855).", "Volume: 27.77 Å³ per atom (27.72).", "Gap: 0.00 eV (0.00).", "Net moment: 8.00 μB per formula unit (8.00).", "Largest site moment: 3.55 μB (3.55).", "VASP's U acts within its atomic spheres, on other orbitals than our DFT code's, so the codes differ more than they would without a U. VASP's fitted energies for Cr and Cl were matched to our DFT code's results, so the formation energies agree partly by construction.", "The repeat ended in the magnetic order that it was started in.", "VASP can't search for the lowest filling of the d orbitals, so it was started from the one that our DFT code found, and kept that. Started from free atoms instead, it finds the same filling."], "run_times": {"this_calculation": ["The learned potential PET-OMat, finite-difference Hessian to precondition DFT's relaxation (12 atoms): 8 s on 4 vCPUs (Intel Xeon).", "VASP, r²SCAN+U+rVV10 relaxation (12 atoms, 256 k-points, spin-polarised, 3 steps): 69 min on 16 vCPUs (AMD EPYC).", "VASP, r²SCAN+U+rVV10 single point (12 atoms, 256 k-points, spin-polarised): 8.4 min on 16 vCPUs (AMD EPYC).", "VASP, r²SCAN+U+rVV10 single point with band energies (12 atoms, 256 k-points, bands at 86 k-points, spin-polarised): 44 min on 16 vCPUs (Intel Xeon).", "Together these used 32 vCPU-hours."]}}], "notes_on_the_results": {"notes": ["By their coarse meshes of k-points, the list's energies can be several meV off.", "The magnetic order is undecided, since the lowest states are too close to rank with confidence. One of them has opposed spins and no net moment, and the values are for another. The pairs that Cl bridges at over 140° are Cr–Cl–Cr at 4.93 Å (180°) and 5.02 Å (177°).", "This is the lowest state found from nine collinear starts. The list's distances and energies, per Cr, are from rougher runs with fewer k-points, on the structure relaxed from parallel spins. With the full k-points, and relaxed only where that promised a gain, the best other state lies 0.1 meV per Cr higher. The list leaves out further states, from +51 up.", "The Cr ions lie on a symmetry axis and, by a rough count from the net moment, may have their d level partly filled, and no run started from a Jahn–Teller distortion that alternates from ion to ion. So r²SCAN+U+rVV10 could have missed a gap that needs such a distortion, or an order of the orbitals or charges.", "The electrons with a U may settle in several states, and this is the lowest that a search found in this cell.", "It is a half-metal, with its gap in the minority spin.", "The crystal comes out as a metal with its U, which suits insulators: a U favours moments, and an order of charges or orbitals that would open a gap can be missed."]}}